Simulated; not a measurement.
{"formula": "LiSc2TaN4", "space_group": "Fmm2", "property": "refractive index and optical absorption", "method": {"name": "r²SCAN by independent particles, moved to HSE06's gap, without excitons, local fields, phonons or spin–orbit coupling", "program": "dft", "known_error": "In our tests on 54 crystals with direct gaps over 1.2 eV, it missed the refractive index measured below the gap by 3% on average, while Abbe numbers were about a quarter too high, and absorption near the edge was often only half the measured."}, "notes": ["The onsets share the error of HSE06's gap. In our tests on 150 semiconductors to which it gave 1 to 4 eV, HSE06 missed the measured gap by 0.3 eV on average, and was up to about 1 eV too narrow in ionic ones."], "caution": "Some of these results are doubtful; see the notes after them.", "values": {"refractive_index_at_long_wavelengths": 2.82, "electronic_permittivity": 7.98, "refractive_index_at_589_nm": 3.1, "refractive_index_at_589_nm_by_polarisation": {"along a": 3.21, "along b": 2.99, "along c": 3.1}, "birefringence_at_long_wavelengths": 0.113, "birefringence_at_589_nm": 0.218, "abbe_number": null, "onset_of_direct_absorption_at_1_per_μm_eV": 2.08, "onset_above_band_gap_eV": 0.69, "onset_of_direct_absorption_at_10_per_μm_eV": 2.98, "direct_absorption_at_589_nm_per_μm": 1.1, "efficiency_of_an_ideal_solar_cell_0.5_μm_thick_by_direct_absorption_percent": 13.0}, "structure": {"cell": {"a": 6.178, "b": 9.078, "c": 6.182}, "sites": [["Li", "4a", 0, 0, 0], ["Sc", "8b", 0.25, 0.25, 0.2491], ["Ta", "4a", 0, 0, 0.4734], ["N", "8c", 0, 0.2268, 0.5021], ["N", "8d", 0.243, 0, 0.2605]], "relaxed_in": "r²SCAN", "starting_structure": "a calculated one from the Alexandria database"}, "ground_state": {"method": "r²SCAN", "program": "dft", "energy_above_hull_meV_per_atom": 7, "magnetic_order": "none"}, "notes_on_the_results": {"notes": ["Every transition is moved up by 0.64 eV, which makes the least direct gap 1.81 eV, as in HSE06. The band gap in HSE06 is 1.39 eV, and without phonons nothing is absorbed between the two.", "The transition across r²SCAN's least direct gap, at Γ, is forbidden or nearly so: its Kane energy 2|p|²/m is under 0.01 eV. The first transition at that point whose mean Kane energy is 1 eV or more lies 0.88 eV higher.", "Some polarisation reaches 1 per μm at 2.01 eV, and at 2.72 eV all of them do, a spread of 0.71 eV. By axis, it is first reached at 2.01 eV along a, 2.72 eV along b and 2.01 eV along c.", "Up to 9 eV, the mean ε₂, smoothed by 0.1 eV, has peaks of 10 at 4.1 eV, 8.4 at 5.6 eV and 8.0 at 7.8 eV.", "Light of 589 nm lies above the direct gap, so the index there is the real part of a complex one, which we haven't tested and which can change fast with the wavelength. The mean index rises by 0.2149 from 656 to 486 nm, for an Abbe number of 9.8, which doesn't count, since the crystal absorbs at or near those wavelengths.", "Sunlight (AM1.5G) offers 33.2 mA/cm² above the band gap of 1.39 eV, of which a film 500 nm thick on a mirror, with no reflection at its front, absorbs 13.2 by direct transitions. With only the radiative loss of a perfect absorber with that gap, a film's efficiency would be 13.0%. With so indirect a gap a real film also absorbs with a phonon's help, as silicon does, and could be far more efficient.", "The remaining notes are on the crystal's structure and ground state.", "At its size, the gap in r²SCAN is typically 20 to 40% too narrow, by our tests, and can be under half the real one."]}, "run_times": {"this_property": ["HSE06 single point with band energies (8 atoms, 180 k-points, bands at 5 k-points): 14 s on 16 vCPUs (Intel Xeon).", "r²SCAN single point with independent-particle optics (8 atoms, 400 k-points, 200-point k-mesh for the optics, 66 bands, k·p interpolation between the k-points): 89 s on 4 vCPUs (Intel Xeon).", "r²SCAN single point with independent-particle optics (8 atoms, 400 k-points, 1 k-point for the optics, 26 empty bands): 26 s on 4 vCPUs (Intel Xeon).", "Together these used 11 vCPU-minutes."]}}